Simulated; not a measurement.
{"formula": "AgPdCl2F4", "space_group": "P-1", "property": "magnetic moments under pressure", "method": {"name": "r²SCAN, from cells of slightly less and more volume with the shape and atoms relaxed, at 0 K", "program": "dft", "known_error": "In our tests of r²SCAN on three strongly magnetic metals, the net moment's fall with pressure was within 12% of the measured one in two of them, but three times too small in YFe₂, and in 29 crystals whose d ln m/d ln V was 1 or more, another meta-GGA found no magnetic order in half, and typically differed by a factor of two in the rest."}, "notes": ["The remaining notes are on the crystal's structure and ground state.", "Without a U, r²SCAN can turn an insulating oxide or halide with moments into a metal.", "r²SCAN can give a metal moments that are too large, or that the real one lacks, and can choose the wrong order."], "caution": "The crystal's structure or ground state is in some doubt; see the notes after the results.", "structure": {"cell": {"a": 4.936, "b": 5.618, "c": 5.629, "alpha": 69.83, "beta": 64.78, "gamma": 68.21}, "sites": [["Ag", "1a", 0, 0, 0], ["Pd", "1h", 0.5, 0.5, 0.5], ["Cl", "2i", 0.5026, 0.7492, 0.75], ["F", "2i", 0.1825, 0.3553, 0.806], ["F", "2i", 0.1928, 0.7848, 0.3709]], "relaxed_in": "r²SCAN", "starting_structure": "a calculated one, made by putting other elements into a structure from the Materials Project or the Crystallography Open Database and relaxing it with the learned potential PET-OMat"}, "values": {"log_moment_slope_with_log_volume": 0.05, "hydrostatic_bulk_modulus_GPa": 31.8}, "ground_state": {"method": "r²SCAN", "program": "dft", "energy_above_hull_meV_per_atom": 34, "magnetic_order": "ferromagnetic", "kind_of_order_is_decided_in_this_method": false}, "notes_on_the_results": {"notes": ["With 2% less and more volume (steps of 0.02 in ln V), and the shape and atoms relaxed, in the same magnetic order, the pressure changes by +0.69 and −0.58 GPa, which is a bulk modulus of 31.8 GPa. Each 1% of volume changes a by 0.57%, b by 0.32% and c by 0.43%, and the angles too.", "The integral of the spin density's size, which is 0.13 μB per atom, changes by −0.11% when squeezed and by +0.09% when stretched, so d ln m/d ln V is 0.05. The net moment changes by +0.001 and −0.001 μB per formula unit.", "The remaining notes are on the crystal's structure and ground state.", "The magnetic order is undecided, since the lowest states are too close to rank with confidence."]}, "run_times": {"this_property": ["r²SCAN relaxation in a fixed cell, 11 runs (8 atoms, 720 k-points, spin-polarised): from 42 s (2 steps) to 1.9 min (5 steps) on 16 vCPUs (Intel Xeon), summing to 14 min."]}}